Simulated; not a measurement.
{"material": "amorphous Zr₅₄Al₂₃Sc₂₃ oxide", "nominal_atomic_percent": {"Al": 8.3, "O": 63.9, "Sc": 8.3, "Zr": 19.49}, "how_its_cells_were_made": "The learned potential PET-MAD-S 1.6 cooled 6 melts of about 97 atoms (starting temperature 3500 to 4300 K) at 77 to 96 K/ps, with its pressure corrected to DFT's, to 45% of their starting temperature, and then to 300 K in a few ps. VASP, in r²SCAN+rVV10 without spin, then relaxed each glass's atoms and volume at 0 K. Springs kept the hot anions from pairing. So fast a quench leaves more disorder than a real glass has, and the composition may really crystallise or unmix.", "cell": "Number 1 of 6. One cell's values scatter about the glass's.", "atoms_in_the_cell": {"Al": 8, "O": 62, "Sc": 8, "Zr": 19}, "structure": {"method": "A learned potential's quench, last relaxed in r²SCAN+rVV10 by our DFT code.", "cubic_cell_side_angstrom": 10.486, "positions_angstrom": {"Al": [[1.09, 8.33, 2.16], [4.09, 3.69, 1.73], [9.4, 8.42, 5.71], [0.02, 4.23, 6.4], [10.33, 1.5, 6.9], [5.63, 10.46, 1.11], [3.31, 9.58, 3.83], [7.34, 8.48, 8.5]], "O": [[8.61, 4.4, 3.75], [6.92, 9.96, 7.55], [6.78, 8.55, 5.1], [1.87, 9.29, 9.13], [2.37, 4.57, 9.15], [8.28, 9.55, 9.64], [10.16, 8.84, 1.26], [3.13, 5.14, 1.56], [0.96, 7.44, 3.69], [4.04, 2.77, 5.37], [7.89, 5.16, 0.56], [8.34, 2.9, 1.77], [5.32, 6.51, 6.27], [9.01, 6.96, 4.86], [4.61, 8.56, 3.22], [9.98, 5.36, 9.64], [3.02, 0.81, 4.08], [3.43, 2.55, 0.47], [2.92, 8.76, 5.34], [8.35, 7.77, 7.11], [4.57, 9.24, 0.44], [7.34, 1.68, 4.27], [3.86, 9.91, 7.61], [1.69, 1.06, 6.31], [5.61, 7.96, 8.46], [0.79, 4.83, 4.78], [0.38, 2.98, 7.83], [3.47, 6.24, 3.98], [8.25, 6.94, 2.37], [9.18, 10.04, 5.19], [8.47, 1.61, 7.02], [6.92, 9.74, 2.04], [4.59, 0.93, 2.16], [0.03, 5.92, 1.56], [7.65, 3.11, 9.25], [5.54, 4.13, 0.67], [3.99, 6.52, 9.89], [5.27, 0.21, 5.34], [0.6, 1.79, 3.12], [0.48, 8.08, 6.45], [9.44, 1.41, 9.96], [7.72, 6.96, 9.42], [0.77, 3.52, 0.46], [8.82, 4.92, 6.88], [6.49, 4.29, 5.76], [1.42, 0.85, 0.15], [6.37, 6.05, 3.94], [2.16, 9.68, 2.47], [5.97, 1.93, 7.7], [6.1, 1.06, 10.28], [5.5, 4.65, 8.52], [2.13, 7.46, 0.99], [3.48, 2.24, 8.43], [10.3, 7.87, 9.41], [2.9, 3.0, 2.95], [0.02, 0.0, 7.87], [3.0, 7.43, 7.4], [0.86, 5.66, 7.1], [10.26, 2.64, 5.43], [3.1, 4.96, 6.17], [5.35, 3.74, 3.13], [5.79, 6.64, 1.54]], "Sc": [[7.31, 3.4, 7.29], [4.24, 1.32, 6.87], [3.83, 7.01, 2.05], [10.04, 5.92, 3.5], [4.89, 8.52, 6.39], [3.68, 5.58, 7.97], [5.07, 1.73, 3.91], [5.14, 2.76, 9.57]], "Zr": [[2.41, 1.23, 1.89], [1.89, 2.43, 4.66], [2.01, 6.65, 5.45], [10.44, 9.96, 9.94], [6.64, 8.11, 3.06], [9.14, 7.01, 0.52], [1.66, 5.5, 0.31], [6.01, 5.93, 10.02], [7.34, 0.16, 5.7], [7.65, 0.92, 8.97], [7.32, 6.18, 5.74], [9.19, 3.5, 0.02], [4.67, 4.86, 4.92], [9.87, 6.55, 8.01], [3.74, 8.51, 9.36], [1.8, 9.55, 7.12], [1.77, 2.59, 9.39], [7.03, 4.82, 2.36], [9.1, 2.41, 3.57]]}}, "density": {"method": "The volume that VASP's r²SCAN+rVV10 gave after the learned potential's quench.", "known_error": "It was 4% from the measured density (root mean square) in 45 oxide glasses and dense films.", "g_per_cm3": 4.75}, "thermal_conductivity": {"method": "Calculated by the harmonic theory of Allen and Feldman, in r²SCAN+rVV10 without spin, by our plane-wave PAW DFT code. That relaxed the cell's atoms again at its volume, to 0.003 eV/Å, and found its force constants by perturbation theory, at 500 eV and Γ. They were interpolated to 4×4×4 wavevectors, with the long-ranged forces of the Born charges. A mode's diffusivity sums its couplings to the others by the heat flux, and we gave that sum's delta function a Gaussian's standard deviation of 1.3 meV, which is four spacings of the lower half of the modes. The modes have Bose–Einstein statistics, and the structure is frozen at every temperature. Anharmonicity, the long free paths of sound waves, any electrons' heat and a film's interfaces are left out.", "known_error": "It usually reads low, and it failed its check on films. For about 55 bulk oxide glasses at room temperature, it gave a median 0.8 of the measured value, and 0.65 to 1.1 for eight in ten. About a quarter of those were measured as diffusivities, which we multiplied by our own heat capacities. For 19 oxide and nitride films the median was 0.8 too, but that range was 0.5 to 1.6, and it predicted the changes between one laboratory's films no better than assuming none. In–Zn and In–Ga–Zn oxides read 0.45 to 0.75, and no oxide of Hf or Zr could be checked. Other temperatures are nearly unchecked, and the cold values can be much lower still, as Si₃N₄'s was at 100 K.", "at_300_k_w_per_m_k": 1.09, "along_x_y_and_z_at_300_k_w_per_m_k": [1.1, 1.07, 1.09], "by_temperature_w_per_m_k": {"100 K": 0.485, "150 K": 0.715, "200 K": 0.884, "250 K": 1.0, "300 K": 1.09, "400 K": 1.2, "500 K": 1.26, "600 K": 1.29}}, "dielectric_response": {"method": "Perturbation theory in r²SCAN+rVV10 by our DFT code, on a shifted 2×2×2 mesh, with the ions' part from the harmonic modes at Γ. One soft mode can dominate that part in a cell.", "known_error": "These weren't themselves checked against measurements. In 356 oxide cells both constants were a median 2% above those of a method in VASP, whose static constant erred by about 25% against measured oxides. That one was 1.6 to 1.8 times too high for five of nine films with much La or Zr, and only 0.4 to 0.6 of the four highest measured constants, those of Nb₂O₅, SrTa₂O₆, LaLuO₃ and a bismuth borate.", "electronic_dielectric_constant": 4.26, "static_dielectric_constant": 19.4, "mean_born_charges_e": {"Al": 3.04, "O": -2.39, "Sc": 3.8, "Zr": 4.93}}, "run_times": ["r²SCAN+rVV10 relaxation, perturbation theory with a field and Allen–Feldman sums in our DFT code (97 atoms): 363 s on 16 vCPUs (AMD EPYC)."]}